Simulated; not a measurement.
{"formula": "MnAlSiO5", "space_group": "Pnnm", "property": "magnetic ordering temperature, exchange couplings and magnons", "method": {"name": "r²SCAN+U (U = 1.7 eV on Mn) fit to collinear orders' energies, with a classical Monte Carlo", "program": "The DFT code and UppASD 6.0.2", "known_error": "On oxides and fluorides with a U it was mostly too low, and came within a quarter of the measured ordering temperature for 7 of 9 in our first test but only 1 of 11 in a second, where it gave 0.1 to 2 times the measured one, and it was far too high for a ferromagnetic iodide."}, "notes": ["The couplings are from the energies of collinear orders, with the relaxed crystal held. 13 runs were made, in cells of up to 64 atoms. The k-meshes have 12 to 24 points.", "The magnons are from linear spin-wave theory without anisotropy.", "The Curie–Weiss temperature is much rougher than an ordering temperature, and can have the wrong sign where couplings compete.", "A coupling's neighbours are the number of such pairs that an atom of its first site has, on average.", "With the same couplings, quantum spins S would have mean-field and Curie–Weiss temperatures (S + 1)/S times as large as these classical ones.", "With a U the couplings and magnons may still be too strong. Classical spins order too low, which can hide that in the temperature.", "The remaining notes are on the crystal's structure and ground state.", "In our tests on oxides, the gap in r²SCAN with a U missed measured ones by 0.5 eV on average, and was about as often too wide as too narrow.", "r²SCAN+U can choose the wrong magnetic order, or give one to a crystal that really has none."], "structure": {"cell": {"a": 8.027, "b": 8.114, "c": 5.65}, "sites": [["Mn", "4e", 0, 0, 0.2434], ["Al", "4g", 0.1233, 0.3637, 0], ["Si", "4g", 0.2511, 0.7444, 0], ["O", "4g", 0.0736, 0.1388, 0], ["O", "4g", 0.1052, 0.6012, 0], ["O", "4g", 0.4257, 0.6386, 0], ["O", "8h", 0.2489, 0.8557, 0.2382]], "relaxed_in": "r²SCAN+U (U = 1.7 eV on Mn)", "starting_structure": "a calculated one from the Materials Project"}, "values": {"neel_temperature_K": 94, "mean_field_temperature_K": 233, "curie_weiss_temperature_K": -182, "model_keeps_the_order": true, "magnon_bandwidth_meV": 27, "fastest_magnon_speed_km_per_s": 10, "slowest_magnon_speed_km_per_s": 6.6, "mean_spins_with_what_they_induce_μB": {"Mn": 4.0}, "chief_couplings": [{"pair": "Mn–Mn", "distance_Å": 2.75, "neighbours": 1, "spins": "opposed", "J_meV": -39.8}, {"pair": "Mn–Mn", "distance_Å": 2.9, "neighbours": 1, "spins": "opposed", "J_meV": -12.4}, {"pair": "Mn–Mn", "distance_Å": 5.65, "neighbours": 2, "spins": "parallel", "J_meV": -0.36}, {"pair": "Mn–Mn", "distance_Å": 5.71, "neighbours": 4, "spins": "opposed", "J_meV": -0.33}, {"pair": "Mn–Mn", "distance_Å": 6.37, "neighbours": 8, "spins": "parallel", "J_meV": 0.9}]}, "ground_state": {"method": "r²SCAN+U", "program": "dft", "energy_above_hull_meV_per_atom": 0, "magnetic_order": "antiferromagnetic"}, "notes_on_the_results": {"notes": ["They are fitted to E = −Σ J e·e over pairs of unit vectors, so a positive J favours parallel spins. There are 6 couplings, out to 6.4 Å, which take in those of longer bonds. The fit misses the energies by 0.01 meV per spin, where those energies span 60 meV per spin.", "All of one atom's couplings add up to: Mn +60.2 meV. In such a sum each counts as positive where it favours this order. In the model, parallel spins lie 54 meV per spin above this order, with the structure held.", "In the model this order is stable against every small turn, so no spiral, canting or other order lies lower."]}, "run_times": {"this_property": ["r²SCAN+U single point, 3 runs (32 atoms, 24 k-points, spin-polarised): 27 to 38 s each on 4 vCPUs (AMD EPYC), summing to 1.7 min.", "r²SCAN+U single point, 10 runs (spin-polarised): from 18 s (32 atoms, 24 k-points) to 28 s (64 atoms, 16 k-points) on 16 vCPUs (AMD EPYC), summing to 3.4 min.", "UppASD, classical Heisenberg Monte Carlo temperature scan with the model's ground state and spin waves (4 spins and 32 couplings per cell, supercells of some thousands of spins): 36 s on 16 vCPUs (AMD EPYC).", "Together these used 71 vCPU-minutes."]}}